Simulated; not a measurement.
{"material": "SrPtGe", "space_group": "P2_13 (198)", "method": "Plane-wave PAW DFT in our DFT code, on a perfect, fully ordered crystal, which may really be disordered, or stable only at another pressure or temperature. The main method, r²SCAN, relaxed it at 0 K within its space group, and searched its primitive cell for a lower electronic or magnetic state. Its Fermi surface is in r²SCAN, PBEsol, LAK (the meta-GGA of Lebeda, Aschebrock and Kümmel), HSE06 and r²SCAN with spin–orbit coupling, all from that structure and any moments, with no further search. Spin–orbit coupling is left out unless it's named. The interpolated bands were cut into sheets at a row of energies, for a thermal mean at 295 K, and Chambers's formula was summed over the electrons' semiclassical orbits on them, without magnetic breakdown. Except in any section on phonons, the scattering isn't calculated. Every state is assumed to have either the same mean free path λ or the same relaxation time, whose size then cancels from the weak-field Hall coefficient.", "definitions": "The Hall tensor R is that of E = (R B) × J, and is negative for electrons. Its mean is a third of its trace. The Hall density is 1/|eR|, from that mean, and counts the carriers only for a single round pocket. ρλ is the resistivity times an equal path, and its mean is that of the mean conductivity. The Hall mobility is the size of the mean R over the mean resistivity, so in an anisotropic metal it mixes directions. It's left out where the anisotropy is extreme, or puts it above the mobility for every choice of axes. The ballistic conductance is per area of the named plane. x lies along a, y in the plane of a and b, and z at right angles to both.", "tests": "Our tests, as shares of a Hall tensor's largest component (or of 0.5e-10 m³/C, if that is more), for assumed scattering: in the main method, finer meshes and sheets moved about 4,000 metals' tensors at 0 K by a median 0.3%, about one in 100 by over 10%, and the worst by 56%. Our own sum over the triangles stands in for the orbits where the usual sheets failed, where ρλ differs over tenfold between directions, or where the tensors at 0 and 295 K lie very far apart. In PBEsol, VASP with BoltzTraP2 repeated 131 cells of up to 8 atoms within a median 2.5% for equal paths and 5% for equal times, though a tenth were over about 20% off, and the worst 73%. The finer settings moved the mean transverse magnetoresistance at 100 T nm by a median 0.3% of itself and up to 20%, where it's over 0.001%. HSE06's k-mesh is twice as coarse as the others', and neither it nor the phonons' meshes were tested.", "lab_check": "Our Hall coefficients missed their lab check, which was fixed beforehand for equal paths. In 15 nonmagnetic compounds at room temperature, two of them silicides and none an aluminide, the main method's differed from the measured ones by a median 59%, with one sign wrong, and 5 of 14 elements' signs were wrong too. For equal times the compounds' differed by 57%, with no sign wrong. With the phonons' own scattering they differed by 39%, with no sign wrong, in the 14 that gave a value. Most of the measurements are of films or were read off figures, and three doubtful ones were left out. Other studies of three of our worst misses, which we looked for only afterwards, differ from those used by up to tenfold and lie nearer to ours, so these figures may overstate our errors up to twofold.", "with_the_phonons'_scattering": "Its phonons weren't calculated, so its stability is unchecked too.", "Hall_coefficient_at_295_K_for_assumed_scattering_1e-10_m3_C": {"r²SCAN": {"equal_mean_free_paths": 11.2, "equal_relaxation_times": 12.4}, "PBEsol": {"equal_mean_free_paths": 10.9, "equal_relaxation_times": 11.9}, "LAK": {"equal_mean_free_paths": 11.6, "equal_relaxation_times": 12.5}, "HSE06": {"equal_mean_free_paths": 11.5, "equal_relaxation_times": 12.2}, "r²SCAN with spin–orbit coupling": {"equal_mean_free_paths": 10.9, "equal_relaxation_times": 10.9}}, "its_mean_for_equal_paths": {"sign": "All 5 methods with a value have it positive, though they share that assumption.", "range_across_methods_1e-10_m3_C": 0.7, "as_percent_of_their_mean_size": 6.2}, "from_that_mean": {"r²SCAN": {"sign": "as of holes", "Hall_density_1e22_per_cm3": 0.557, "Hall_density_per_atom": 0.135, "Hall_mobility_for_each_nm_of_path_cm2_V_s": 2.71}, "PBEsol": {"sign": "as of holes", "Hall_density_1e22_per_cm3": 0.572, "Hall_density_per_atom": 0.139, "Hall_mobility_for_each_nm_of_path_cm2_V_s": 2.63}, "LAK": {"sign": "as of holes", "Hall_density_1e22_per_cm3": 0.539, "Hall_density_per_atom": 0.131, "Hall_mobility_for_each_nm_of_path_cm2_V_s": 2.78}, "HSE06": {"sign": "as of holes", "Hall_density_1e22_per_cm3": 0.545, "Hall_density_per_atom": 0.132, "Hall_mobility_for_each_nm_of_path_cm2_V_s": 2.74}, "r²SCAN with spin–orbit coupling": {"sign": "as of holes", "Hall_density_1e22_per_cm3": 0.57, "Hall_density_per_atom": 0.138, "Hall_mobility_for_each_nm_of_path_cm2_V_s": 2.57}}, "by_band_in_r²SCAN_for_equal_paths": {"about": "The bands near the Fermi level, upwards in energy, but for those with next to no part. Two that a screw axis sticks together on a face of the zone count as one.", "bands": [{"percent_of_the_conductivity": 16.7, "part_of_the_mean_Hall_coefficient_1e-10_m3_C": 6.83}, {"percent_of_the_conductivity": 44.4, "part_of_the_mean_Hall_coefficient_1e-10_m3_C": 12.1}, {"percent_of_the_conductivity": 38.9, "part_of_the_mean_Hall_coefficient_1e-10_m3_C": -7.72}]}, "magnetoresistance": {"about": "The rise of the resistivity in a field, in % and to no finer than 0.001, for equal paths. It depends only on the field times the path. A mean is over fields and currents along x, y and z. These values have no lab check.", "transverse_mean": {"r²SCAN": {"100 T nm": 0.97, "1000 T nm": 44.0}, "PBEsol": {"100 T nm": 1.0, "1000 T nm": 44.0}, "LAK": {"100 T nm": 0.99, "1000 T nm": 44.0}, "HSE06": {"100 T nm": 1.1, "1000 T nm": 45.0}, "r²SCAN with spin–orbit coupling": {"100 T nm": 1.2, "1000 T nm": 45.0}}, "longitudinal_mean": {"r²SCAN": {"100 T nm": 0.39, "1000 T nm": 8.2}, "PBEsol": {"100 T nm": 0.41, "1000 T nm": 7.8}, "LAK": {"100 T nm": 0.45, "1000 T nm": 9.6}, "HSE06": {"100 T nm": 0.58, "1000 T nm": 11.0}, "r²SCAN with spin–orbit coupling": {"100 T nm": 0.43, "1000 T nm": 6.5}}}, "Fermi_surface": {"r²SCAN": {"rho_lambda_1e-16_ohm_m2": 41.3, "mean_speed_1e5_m_s": 6.24, "ballistic_conductance_1e15_S_m2": {"(001)": 0.169, "(110)": 0.183, "(111)": 0.19}}, "PBEsol": {"rho_lambda_1e-16_ohm_m2": 41.4, "mean_speed_1e5_m_s": 5.9, "ballistic_conductance_1e15_S_m2": {"(001)": 0.17, "(110)": 0.183, "(111)": 0.189}}, "LAK": {"rho_lambda_1e-16_ohm_m2": 41.7, "mean_speed_1e5_m_s": 6.33, "ballistic_conductance_1e15_S_m2": {"(001)": 0.169, "(110)": 0.182, "(111)": 0.189}}, "HSE06": {"rho_lambda_1e-16_ohm_m2": 41.8, "mean_speed_1e5_m_s": 7.07, "ballistic_conductance_1e15_S_m2": {"(001)": 0.169, "(110)": 0.181, "(111)": 0.188}}, "r²SCAN with spin–orbit coupling": {"rho_lambda_1e-16_ohm_m2": 42.6, "mean_speed_1e5_m_s": 5.95, "ballistic_conductance_1e15_S_m2": {"(001)": 0.163, "(110)": 0.178, "(111)": 0.185}}}, "at_0_K": {"Hall_coefficient_1e-10_m3_C": {"r²SCAN": {"equal_mean_free_paths": 11.3, "equal_relaxation_times": 12.4}, "PBEsol": {"equal_mean_free_paths": 11.0, "equal_relaxation_times": 12.0}, "LAK": {"equal_mean_free_paths": 11.7, "equal_relaxation_times": 12.6}, "HSE06": {"equal_mean_free_paths": 11.5, "equal_relaxation_times": 12.3}, "r²SCAN with spin–orbit coupling": {"equal_mean_free_paths": 11.0, "equal_relaxation_times": 11.0}}, "largest_change_of_a_component_with_finer_meshes_and_sheets_in_r²SCAN": {"equal_mean_free_paths": {"1e-10_m3_C": 0.018, "percent_of_the_largest_component": 0.2}, "equal_relaxation_times": {"1e-10_m3_C": 0.027, "percent_of_the_largest_component": 0.2}}}, "copper_calculated_likewise": {"Hall_coefficient_at_295_K_1e-10_m3_C": {"with_the_phonons'_scattering": {"r²SCAN": -0.399, "PBEsol": -0.389, "RPBE": -0.477}, "equal_mean_free_paths": {"r²SCAN": -0.357, "PBEsol": -0.358, "LAK": -0.35, "HSE06": -0.375}, "equal_relaxation_times": {"r²SCAN": -0.452, "PBEsol": -0.453, "LAK": -0.444, "HSE06": -0.472}}, "transverse_magnetoresistance_at_100_T_nm_percent": {"r²SCAN": 0.027, "PBEsol": 0.027, "LAK": 0.027, "HSE06": 0.028}}, "structure_in_r²SCAN": {"conventional_cell": {"lengths_A": [6.6266, 6.6266, 6.6266], "angles_deg": [90.0, 90.0, 90.0]}, "primitive_vectors_A": [[6.6266, 0.0, 0.0], [0.0, 6.6266, 0.0], [0.0, 0.0, 6.6266]], "fractional_sites": [["Sr", 0.1175, 0.1175, 0.1175], ["Sr", 0.3825, 0.8825, 0.6175], ["Sr", 0.8825, 0.6175, 0.3825], ["Sr", 0.6175, 0.3825, 0.8825], ["Pt", 0.8336, 0.8336, 0.8336], ["Pt", 0.6664, 0.1664, 0.3336], ["Pt", 0.1664, 0.3336, 0.6664], ["Pt", 0.3336, 0.6664, 0.1664], ["Ge", 0.4152, 0.4152, 0.4152], ["Ge", 0.0848, 0.5848, 0.9152], ["Ge", 0.5848, 0.9152, 0.0848], ["Ge", 0.9152, 0.0848, 0.5848]]}, "run_times": ["r²SCAN relaxation of the crystal, with a search for lower electronic states, in our DFT code (12 atoms): 107 s on 32 vCPUs (AMD EPYC).", "r²SCAN Fermi sheets at 295 K, with their orbits in a magnetic field, in our DFT code (12 atoms): 91 s on 16 vCPUs (Intel Xeon).", "r²SCAN Fermi sheets at 0 K, with their orbits in a magnetic field, in our DFT code, 2 runs (12 atoms): 32 to 56 s each on 16 vCPUs (AMD EPYC, Intel Xeon).", "PBEsol Fermi sheets at 295 K, with their orbits in a magnetic field, in our DFT code (12 atoms): 24 s on 16 vCPUs (AMD EPYC).", "PBEsol Fermi sheets at 0 K, with their orbits in a magnetic field, in our DFT code (12 atoms): 35 s on 16 vCPUs (Intel Xeon).", "LAK Fermi sheets at 295 K, with their orbits in a magnetic field, in our DFT code (12 atoms): 80 s on 16 vCPUs (Intel Xeon).", "LAK Fermi sheets at 0 K, with their orbits in a magnetic field, in our DFT code (12 atoms): 28 s on 16 vCPUs (AMD EPYC).", "HSE06 Fermi sheets at 295 K, with their orbits in a magnetic field, in our DFT code (12 atoms): 115 s on 16 vCPUs (Intel Xeon).", "HSE06 Fermi sheets at 0 K, with their orbits in a magnetic field, in our DFT code (12 atoms): 108 s on 16 vCPUs (Intel Xeon).", "r²SCAN with spin–orbit coupling Fermi sheets at 295 K, with their orbits in a magnetic field, in our DFT code (12 atoms): 363 s on 16 vCPUs (Intel Xeon).", "r²SCAN with spin–orbit coupling Fermi sheets at 0 K, with their orbits in a magnetic field, in our DFT code (12 atoms): 221 s on 16 vCPUs (Intel Xeon)."]}